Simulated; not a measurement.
{"series": "B in silicides, between the sites", "what_changes": "the host", "about": "These values are gathered from the members' own records, and the series may have further members that aren't given here. A pair of members is compared in the methods that have both. The methods disagree on it if two put it in opposite orders, each by more than any stated margin, and it's otherwise too close to tell if one is within that margin. Signs are counted likewise. A percentage is null where the mean size is within the margin. Agreement between methods doesn't show that they're right.", "quantities": [{"quantity": "the static solution energy from the guest's element, in eV", "methods_and_checks": ["The guest's element is taken as α-rhombohedral B. Calculated in VASP, in an ideal crystal, at r²SCAN's structures, which began from learned potentials' searches. The other methods are single points. We found no sound measurement for this sort of guest and host, so these values are unchecked."], "members": [{"member": "C49 TiSi₂", "r²SCAN": 2.3, "r²SCAN+rVV10": 2.34, "PBEsol": 2.29, "RPBE": 2.17}, {"member": "TiSi", "r²SCAN": 1.42, "r²SCAN+rVV10": 1.41, "PBEsol": 1.3, "RPBE": 1.34}, {"member": "TiSi₂", "r²SCAN": 0.62, "r²SCAN+rVV10": 0.62, "PBEsol": 0.62, "RPBE": 0.67}, {"member": "Ti₅Si₃", "r²SCAN": -1.07, "r²SCAN+rVV10": -1.11, "PBEsol": -1.12, "RPBE": -1.0}, {"member": "VSi₂", "r²SCAN": 1.32, "r²SCAN+rVV10": 1.33, "PBEsol": 1.34, "RPBE": 1.31}, {"member": "CoSi", "note": "Its own record lists a doubt.", "r²SCAN": 2.96, "r²SCAN+rVV10": 2.97, "PBEsol": 2.79, "RPBE": 2.64}, {"member": "CoSi₂", "note": "In its lowest form the guest has taken a host atom's site, and pushed that atom out. In the lowest interstitial at least one of the host's atoms has left its own site, which may take a high barrier. The values assume that such an atom stays near, though it may go off altogether and leave the guest with a vacancy. By the quicker settings, the guest in the undisturbed crystal lies about 1.7 eV higher, and would have a higher solution energy, a stronger binding to vacancies and perhaps a lower barrier, by up to that much. Its own record lists a doubt.", "r²SCAN": 0.78, "r²SCAN+rVV10": 0.69, "PBEsol": 0.7, "RPBE": 0.87}, {"member": "NiSi", "r²SCAN": 2.14, "r²SCAN+rVV10": 2.13, "PBEsol": 1.96, "RPBE": 2.01}, {"member": "NiSi₂", "r²SCAN": 3.76, "r²SCAN+rVV10": 3.81, "PBEsol": 3.38, "RPBE": 3.21}, {"member": "Ni₂Si", "r²SCAN": 2.15, "r²SCAN+rVV10": 2.18, "PBEsol": 2.07, "RPBE": 1.97}, {"member": "Ni₃Si", "note": "Its own record lists a doubt.", "r²SCAN": 0.93, "r²SCAN+rVV10": 0.97, "PBEsol": 0.8, "RPBE": 0.77}, {"member": "ZrSi₂", "note": "In its lowest form the guest has taken a host atom's site, and pushed that atom out.", "r²SCAN": 2.45, "r²SCAN+rVV10": 2.43, "PBEsol": 2.37, "RPBE": 2.36}, {"member": "NbSi₂", "r²SCAN": 0.94, "r²SCAN+rVV10": 0.94, "PBEsol": 0.97, "RPBE": 1.0}, {"member": "MoSi₂", "note": "Its own record lists a doubt.", "r²SCAN": 2.08, "r²SCAN+rVV10": 2.08, "PBEsol": 2.05, "RPBE": 2.05}, {"member": "Mo₃Si", "r²SCAN": 3.44, "r²SCAN+rVV10": 3.49, "PBEsol": 3.4, "RPBE": 3.15}, {"member": "CsCl-type RuSi", "r²SCAN": 2.78, "r²SCAN+rVV10": 2.82, "PBEsol": 2.69, "RPBE": 2.49}, {"member": "RhSi", "r²SCAN": 1.41, "r²SCAN+rVV10": 1.4, "PBEsol": 1.39, "RPBE": 1.35}, {"member": "Pd₂Si", "r²SCAN": 1.0, "r²SCAN+rVV10": 1.0, "PBEsol": 0.99, "RPBE": 0.97}, {"member": "TaSi₂", "r²SCAN": 1.59, "r²SCAN+rVV10": 1.59, "PBEsol": 1.58, "RPBE": 1.6}, {"member": "WSi₂", "note": "Its own record lists a doubt.", "r²SCAN": 2.76, "r²SCAN+rVV10": 2.76, "PBEsol": 2.76, "RPBE": 2.72}], "agreement": {"margin": 0.03, "all methods": {"on_each_member's_sign": {"agree": 20, "disagree": 0}, "on_each_pair's_order": {"agree": 178, "disagree": 7, "too_close_to_tell": 5}}, "r²SCAN+rVV10 against r²SCAN": {"on_each_member's_sign": {"agree": 20, "disagree": 0}, "on_each_pair's_order": {"agree": 185, "disagree": 0, "too_close_to_tell": 5}, "mean_difference": 0.0045, "mean_absolute_difference_as_percent_of_the_mean_size": 1.2, "mean_absolute_difference_in_changes_between_members_as_percent_of_their_mean_size": 2.8}, "PBEsol against r²SCAN": {"on_each_member's_sign": {"agree": 20, "disagree": 0}, "on_each_pair's_order": {"agree": 180, "disagree": 2, "too_close_to_tell": 8}, "mean_difference": -0.0715, "mean_absolute_difference_as_percent_of_the_mean_size": 4.0, "mean_absolute_difference_in_changes_between_members_as_percent_of_their_mean_size": 7.5}, "RPBE against r²SCAN": {"on_each_member's_sign": {"agree": 20, "disagree": 0}, "on_each_pair's_order": {"agree": 180, "disagree": 4, "too_close_to_tell": 6}, "mean_difference": -0.105, "mean_absolute_difference_as_percent_of_the_mean_size": 7.0, "mean_absolute_difference_in_changes_between_members_as_percent_of_their_mean_size": 13.7}}}, {"quantity": "the static migration barrier in the easiest direction, in eV", "methods_and_checks": ["Calculated in VASP, in an ideal crystal, at r²SCAN's structures, which began from learned potentials' searches. The other methods are single points. A check against measurements of B, C, N or O in compounds had too few cases for a verdict."], "members": [{"member": "C49 TiSi₂", "note": "With vacancies in equilibrium, r²SCAN has at most about 10^-16 of the guests as interstitials at 400 °C. Its own record lists a doubt.", "r²SCAN": 1.37, "r²SCAN+rVV10": 1.36, "PBEsol": 1.3, "RPBE": 1.24}, {"member": "TiSi", "note": "With vacancies in equilibrium, r²SCAN has at most about 10^-7 of the guests as interstitials at 400 °C.", "r²SCAN": 1.73, "r²SCAN+rVV10": 1.75, "PBEsol": 1.83, "RPBE": 1.67}, {"member": "TiSi₂", "r²SCAN": 1.7, "r²SCAN+rVV10": 1.73, "PBEsol": 1.78, "RPBE": 1.61}, {"member": "Ti₅Si₃", "r²SCAN": 2.85, "r²SCAN+rVV10": 2.9, "PBEsol": 2.86, "RPBE": 2.73}, {"member": "VSi₂", "note": "With vacancies in equilibrium, r²SCAN has at most about 10^-2 of the guests as interstitials at 400 °C.", "r²SCAN": 2.43, "r²SCAN+rVV10": 2.44, "PBEsol": 2.3, "RPBE": 2.17}, {"member": "CoSi", "note": "With vacancies in equilibrium, r²SCAN has at most about 10^-11 of the guests as interstitials at 400 °C. Its own record lists a doubt.", "r²SCAN": 1.62, "r²SCAN+rVV10": 1.66, "PBEsol": 1.59, "RPBE": 1.42}, {"member": "CoSi₂", "note": "In its lowest form the guest has taken a host atom's site, and pushed that atom out. In the lowest interstitial at least one of the host's atoms has left its own site, which may take a high barrier. The values assume that such an atom stays near, though it may go off altogether and leave the guest with a vacancy. By the quicker settings, the guest in the undisturbed crystal lies about 1.7 eV higher, and would have a higher solution energy, a stronger binding to vacancies and perhaps a lower barrier, by up to that much. Its own record lists a doubt.", "r²SCAN": 2.45, "r²SCAN+rVV10": 2.56, "PBEsol": 2.42, "RPBE": 2.05}, {"member": "NiSi", "note": "With vacancies in equilibrium, r²SCAN has at most about 10^-6 of the guests as interstitials at 400 °C. Its own record lists a doubt.", "r²SCAN": 0.95, "r²SCAN+rVV10": 0.98, "PBEsol": 1.03, "RPBE": 0.78}, {"member": "NiSi₂", "note": "With vacancies in equilibrium, r²SCAN has at most about 10^-18 of the guests as interstitials at 400 °C. Its own record lists a doubt.", "r²SCAN": 0.13, "r²SCAN+rVV10": 0.12, "PBEsol": 0.24, "RPBE": 0.13}, {"member": "Ni₂Si", "note": "With vacancies in equilibrium, r²SCAN has at most about 10^-7 of the guests as interstitials at 400 °C.", "r²SCAN": 0.52, "r²SCAN+rVV10": 0.54, "PBEsol": 0.56, "RPBE": 0.39}, {"member": "Ni₃Si", "note": "With vacancies in equilibrium, r²SCAN has at most about 10^-1 of the guests as interstitials at 400 °C. Its own record lists a doubt.", "r²SCAN": 1.48, "r²SCAN+rVV10": 1.52, "PBEsol": 1.54, "RPBE": 1.3}, {"member": "ZrSi₂", "note": "In its lowest form the guest has taken a host atom's site, and pushed that atom out. With vacancies in equilibrium, r²SCAN has at most about 10^-16 of the guests as interstitials at 400 °C. Its own record lists a doubt.", "r²SCAN": 1.14, "r²SCAN+rVV10": 1.16, "PBEsol": 1.01, "RPBE": 0.95}, {"member": "NbSi₂", "r²SCAN": 2.24, "r²SCAN+rVV10": 2.25, "PBEsol": 2.19, "RPBE": 2.04}, {"member": "MoSi₂", "note": "With vacancies in equilibrium, r²SCAN has at most about 10^-4 of the guests as interstitials at 400 °C. Its own record lists a doubt.", "r²SCAN": 2.41, "r²SCAN+rVV10": 2.45, "PBEsol": 2.19, "RPBE": 2.03}, {"member": "Mo₃Si", "note": "With vacancies in equilibrium, r²SCAN has at most about 10^-11 of the guests as interstitials at 400 °C.", "r²SCAN": 0.39, "r²SCAN+rVV10": 0.38, "PBEsol": 0.34, "RPBE": 0.36}, {"member": "CsCl-type RuSi", "note": "With vacancies in equilibrium, r²SCAN has at most about 10^-10 of the guests as interstitials at 400 °C.", "r²SCAN": 1.63, "r²SCAN+rVV10": 1.65, "PBEsol": 1.62, "RPBE": 1.49}, {"member": "RhSi", "r²SCAN": 0.89, "r²SCAN+rVV10": 0.94, "PBEsol": 1.05, "RPBE": 0.85}, {"member": "Pd₂Si", "r²SCAN": 1.25, "r²SCAN+rVV10": 1.34, "PBEsol": 1.31, "RPBE": 1.1}, {"member": "TaSi₂", "note": "With vacancies in equilibrium, r²SCAN has at most about 10^-3 of the guests as interstitials at 400 °C.", "r²SCAN": 2.05, "r²SCAN+rVV10": 2.06, "PBEsol": 1.99, "RPBE": 1.82}, {"member": "WSi₂", "note": "With vacancies in equilibrium, r²SCAN has at most about 10^-11 of the guests as interstitials at 400 °C. Its own record lists a doubt.", "r²SCAN": 2.05, "r²SCAN+rVV10": 2.08, "PBEsol": 1.77, "RPBE": 1.62}], "agreement": {"margin": 0.03, "all methods": {"on_each_member's_sign": {"agree": 20, "disagree": 0}, "on_each_pair's_order": {"agree": 175, "disagree": 4, "too_close_to_tell": 11}}, "r²SCAN+rVV10 against r²SCAN": {"on_each_member's_sign": {"agree": 20, "disagree": 0}, "on_each_pair's_order": {"agree": 184, "disagree": 0, "too_close_to_tell": 6}, "mean_difference": 0.0295, "mean_absolute_difference_as_percent_of_the_mean_size": 2.1, "mean_absolute_difference_in_changes_between_members_as_percent_of_their_mean_size": 3.8}, "PBEsol against r²SCAN": {"on_each_member's_sign": {"agree": 20, "disagree": 0}, "on_each_pair's_order": {"agree": 178, "disagree": 2, "too_close_to_tell": 10}, "mean_difference": -0.018, "mean_absolute_difference_as_percent_of_the_mean_size": 5.6, "mean_absolute_difference_in_changes_between_members_as_percent_of_their_mean_size": 14.6}, "RPBE against r²SCAN": {"on_each_member's_sign": {"agree": 20, "disagree": 0}, "on_each_pair's_order": {"agree": 178, "disagree": 2, "too_close_to_tell": 10}, "mean_difference": -0.177, "mean_absolute_difference_as_percent_of_the_mean_size": 11.3, "mean_absolute_difference_in_changes_between_members_as_percent_of_their_mean_size": 15.3}}}, {"quantity": "log₁₀ of a lone interstitial's diffusivity in m²/s, in the fastest direction at 400 °C, by transition-state theory with the guest's own vibrations", "methods_and_checks": ["Calculated in VASP, in an ideal crystal, at r²SCAN's structures, which began from learned potentials' searches. The other methods are single points. A check against measurements of B, C, N or O in compounds had too few cases for a verdict."], "members": [{"member": "C49 TiSi₂", "note": "With vacancies in equilibrium, r²SCAN has at most about 10^-16 of the guests as interstitials at 400 °C. Its own record lists a doubt.", "r²SCAN": -16.4, "r²SCAN+rVV10": -16.3, "PBEsol": -15.8, "RPBE": -15.4}, {"member": "TiSi", "note": "With vacancies in equilibrium, r²SCAN has at most about 10^-7 of the guests as interstitials at 400 °C.", "r²SCAN": -19.4, "r²SCAN+rVV10": -19.6, "PBEsol": -20.2, "RPBE": -19.0}, {"member": "TiSi₂", "r²SCAN": -18.5, "r²SCAN+rVV10": -18.7, "PBEsol": -19.1, "RPBE": -17.8}, {"member": "Ti₅Si₃", "r²SCAN": -26.9, "r²SCAN+rVV10": -27.2, "PBEsol": -26.9, "RPBE": -26.0}, {"member": "VSi₂", "note": "With vacancies in equilibrium, r²SCAN has at most about 10^-2 of the guests as interstitials at 400 °C.", "r²SCAN": -23.8, "r²SCAN+rVV10": -23.9, "PBEsol": -22.9, "RPBE": -21.9}, {"member": "CoSi", "note": "With vacancies in equilibrium, r²SCAN has at most about 10^-11 of the guests as interstitials at 400 °C. Its own record lists a doubt.", "r²SCAN": -17.9, "r²SCAN+rVV10": -18.2, "PBEsol": -17.6, "RPBE": -16.4}, {"member": "CoSi₂", "note": "In its lowest form the guest has taken a host atom's site, and pushed that atom out. In the lowest interstitial at least one of the host's atoms has left its own site, which may take a high barrier. The values assume that such an atom stays near, though it may go off altogether and leave the guest with a vacancy. By the quicker settings, the guest in the undisturbed crystal lies about 1.7 eV higher, and would have a higher solution energy, a stronger binding to vacancies and perhaps a lower barrier, by up to that much. Its own record lists a doubt.", "r²SCAN": -24.8, "r²SCAN+rVV10": -25.6, "PBEsol": -24.6, "RPBE": -21.8}, {"member": "NiSi", "note": "With vacancies in equilibrium, r²SCAN has at most about 10^-6 of the guests as interstitials at 400 °C. Its own record lists a doubt.", "r²SCAN": -13.2, "r²SCAN+rVV10": -13.5, "PBEsol": -13.8, "RPBE": -11.9}, {"member": "NiSi₂", "note": "With vacancies in equilibrium, r²SCAN has at most about 10^-18 of the guests as interstitials at 400 °C. Its own record lists a doubt.", "r²SCAN": -7.8, "r²SCAN+rVV10": -7.7, "PBEsol": -8.2, "RPBE": -7.9}, {"member": "Ni₂Si", "note": "With vacancies in equilibrium, r²SCAN has at most about 10^-7 of the guests as interstitials at 400 °C.", "r²SCAN": -10.6, "r²SCAN+rVV10": -10.7, "PBEsol": -10.9, "RPBE": -9.6}, {"member": "Ni₃Si", "note": "With vacancies in equilibrium, r²SCAN has at most about 10^-1 of the guests as interstitials at 400 °C. Its own record lists a doubt.", "r²SCAN": -16.3, "r²SCAN+rVV10": -16.5, "PBEsol": -16.7, "RPBE": -14.9}, {"member": "ZrSi₂", "note": "In its lowest form the guest has taken a host atom's site, and pushed that atom out. With vacancies in equilibrium, r²SCAN has at most about 10^-16 of the guests as interstitials at 400 °C. Its own record lists a doubt.", "r²SCAN": -14.4, "r²SCAN+rVV10": -14.7, "PBEsol": -14.1, "RPBE": -13.5}, {"member": "NbSi₂", "r²SCAN": -22.4, "r²SCAN+rVV10": -22.5, "PBEsol": -22.0, "RPBE": -20.9}, {"member": "MoSi₂", "note": "With vacancies in equilibrium, r²SCAN has at most about 10^-4 of the guests as interstitials at 400 °C. Its own record lists a doubt.", "r²SCAN": -24.0, "r²SCAN+rVV10": -24.2, "PBEsol": -22.3, "RPBE": -21.1}, {"member": "Mo₃Si", "note": "With vacancies in equilibrium, r²SCAN has at most about 10^-11 of the guests as interstitials at 400 °C.", "r²SCAN": -9.4, "r²SCAN+rVV10": -9.4, "PBEsol": -9.3, "RPBE": -9.2}, {"member": "CsCl-type RuSi", "note": "With vacancies in equilibrium, r²SCAN has at most about 10^-10 of the guests as interstitials at 400 °C.", "r²SCAN": -18.1, "r²SCAN+rVV10": -18.3, "PBEsol": -18.0, "RPBE": -17.1}, {"member": "RhSi", "r²SCAN": -13.0, "r²SCAN+rVV10": -13.4, "PBEsol": -14.2, "RPBE": -12.7}, {"member": "Pd₂Si", "r²SCAN": -15.5, "r²SCAN+rVV10": -16.2, "PBEsol": -16.3, "RPBE": -14.4}, {"member": "TaSi₂", "note": "With vacancies in equilibrium, r²SCAN has at most about 10^-3 of the guests as interstitials at 400 °C.", "r²SCAN": -21.0, "r²SCAN+rVV10": -21.1, "PBEsol": -20.6, "RPBE": -19.3}, {"member": "WSi₂", "note": "With vacancies in equilibrium, r²SCAN has at most about 10^-11 of the guests as interstitials at 400 °C. Its own record lists a doubt.", "r²SCAN": -21.3, "r²SCAN+rVV10": -21.5, "PBEsol": -19.2, "RPBE": -18.1}], "agreement": {"margin": 0.3, "all methods": {"on_each_member's_sign": {"agree": 20, "disagree": 0}, "on_each_pair's_order": {"agree": 176, "disagree": 4, "too_close_to_tell": 10}}, "r²SCAN+rVV10 against r²SCAN": {"on_each_member's_sign": {"agree": 20, "disagree": 0}, "on_each_pair's_order": {"agree": 183, "disagree": 0, "too_close_to_tell": 7}, "mean_difference": -0.225, "mean_absolute_difference_as_percent_of_the_mean_size": 1.4, "mean_absolute_difference_in_changes_between_members_as_percent_of_their_mean_size": 3.8}, "PBEsol against r²SCAN": {"on_each_member's_sign": {"agree": 20, "disagree": 0}, "on_each_pair's_order": {"agree": 179, "disagree": 2, "too_close_to_tell": 9}, "mean_difference": 0.1, "mean_absolute_difference_as_percent_of_the_mean_size": 3.4, "mean_absolute_difference_in_changes_between_members_as_percent_of_their_mean_size": 14.5}, "RPBE against r²SCAN": {"on_each_member's_sign": {"agree": 20, "disagree": 0}, "on_each_pair's_order": {"agree": 180, "disagree": 1, "too_close_to_tell": 9}, "mean_difference": 1.29, "mean_absolute_difference_as_percent_of_the_mean_size": 7.3, "mean_absolute_difference_in_changes_between_members_as_percent_of_their_mean_size": 16.2}}}]}